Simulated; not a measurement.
{"series": "on several surfaces: SiMe₃(NHSiMe₃) binds at X–H and loses NHSiMe₃ as SiMe₃(NH₂)", "what_changes": "the surface", "about": "These values are gathered from the members' own records, and the series may have further members that aren't given here. A pair of members is compared in the methods that have both. The methods disagree on it if two put it in opposite orders, each by more than any stated margin, and it's otherwise too close to tell if one is within that margin. Signs are counted likewise. A percentage is null where the mean size is within the margin. Agreement between methods doesn't show that they're right.", "quantities": [{"quantity": "the barrier from the lowest earlier minimum on the surface to the saddle, in eV", "methods_and_checks": [{"for": ["Si(100)-(2×1), with one H on each dimer atom"], "about": "Plane-wave PAW DFT on slabs in VASP 6.6.1, with no zero-point terms. A learned potential proposed the structures, r²SCAN+rVV10 converged them, and any other method is a single point on those. This sort of step hasn't been checked against measurements. Where 17 of our saddles' energies from the gas were set against experiments, mostly for small molecules on silicon and metals, r²SCAN+rVV10 was off by 0.38 eV on average (70% of their mean size), and too low in 16. On the same structures the error was 0.30 eV (55%) in rev-vdW-DF2, 0.28 eV (51%) in RPBE. These checks, and any counts of repeated searches, are from calculations in our DFT code, another code. On our DFT code's structures for 81 cases, VASP's barriers and energies differed from that code's by a mean 0.016 eV in r²SCAN+rVV10 (1.4% of their mean size), by 0.009 eV or less in HSE06-D3(BJ) and RPBE (under 1%), and by 0.031 eV in rev-vdW-DF2 (3%). In the 38 quickest of 64 cases that were repeated whole, r²SCAN+rVV10's values differed by a median 0.013 eV (1%). But three of those searches ended with another path or site, and had values up to fourfold, or 1.5 eV, apart. RPBE has no dispersion term, so can put a state that dispersion binds, as it does a large adsorbed molecule, far too high. The methods' agreement is therefore also counted without it. A value “on a cluster” is a hybrid's on the slab, corrected to the named method on a cluster that is cut from it, and so isn't independent of that hybrid's."}, {"for": ["amorphous InGaZnO₄ with 6.9 OH per nm²"], "about": "Plane-wave PAW DFT on slabs in VASP 6.6.1, with no zero-point terms. A learned potential proposed the structures, r²SCAN+rVV10 converged them, and any other method is a single point on those. This sort of step missed our check against measurements. Against 4 measured apparent activation energies, of silanes with silica's OH and of water with Al–CH₃, with zero-point terms added, r²SCAN+rVV10 was off by 0.27 eV on average (31% of their mean size), and too low in 2. On the same structures the error was 0.26 eV (30%) in HSE06-D3(BJ), 0.28 eV (33%) in rev-vdW-DF2, 0.48 eV (56%) in RPBE. Of 5 differences over 0.3 eV between those cases, r²SCAN+rVV10 had the right sign in 3, and was off by 0.45 eV (55%) on average. One reference was measured in supercritical CO₂, and one is our slope through two measured rates. No barrier of a metal precursor, or on a nitride, was checked. As a rough test of energies, one molecule's ligand exchanges in r²SCAN+rVV10 released this share of a whole cycle's measured heat, which includes the film's condensation: 72% for Al₂O₃. These checks, and any counts of repeated searches, are from calculations in our DFT code, another code. On our DFT code's structures for 81 cases, VASP's barriers and energies differed from that code's by a mean 0.016 eV in r²SCAN+rVV10 (1.4% of their mean size), by 0.009 eV or less in HSE06-D3(BJ) and RPBE (under 1%), and by 0.031 eV in rev-vdW-DF2 (3%). In the 38 quickest of 64 cases that were repeated whole, r²SCAN+rVV10's values differed by a median 0.013 eV (1%). But three of those searches ended with another path or site, and had values up to fourfold, or 1.5 eV, apart. RPBE has no dispersion term, so can put a state that dispersion binds, as it does a large adsorbed molecule, far too high. The methods' agreement is therefore also counted without it."}], "members": [{"member": "Si(100)-(2×1), with one H on each dimer atom", "r²SCAN+rVV10": 1.61, "HSE06-D3(BJ)": 1.48, "rev-vdW-DF2": 1.46, "RPBE": 2.05, "ωB97M-V on a cluster": 1.69}, {"member": "amorphous InGaZnO₄ with 6.9 OH per nm²", "note": "It lies at whichever site of one amorphous patch its own search chose, so a difference from another member can be that of their sites.", "r²SCAN+rVV10": 1.13, "HSE06-D3(BJ)": 1.24, "rev-vdW-DF2": 1.04, "RPBE": 1.06}], "agreement": {"margin": 0.03, "all methods but RPBE and ωB97M-V on a cluster": {"on_each_member's_sign": {"agree": 2, "disagree": 0}, "on_each_pair's_order": {"agree": 1, "disagree": 0}}, "all methods": {"on_each_member's_sign": {"agree": 2, "disagree": 0}, "on_each_pair's_order": {"agree": 1, "disagree": 0}}, "HSE06-D3(BJ) against r²SCAN+rVV10": {"on_each_member's_sign": {"agree": 2, "disagree": 0}, "on_each_pair's_order": {"agree": 1, "disagree": 0}, "mean_difference": -0.01, "mean_absolute_difference_as_percent_of_the_mean_size": 8.8, "mean_absolute_difference_in_changes_between_members_as_percent_of_their_mean_size": 50.0}, "rev-vdW-DF2 against r²SCAN+rVV10": {"on_each_member's_sign": {"agree": 2, "disagree": 0}, "on_each_pair's_order": {"agree": 1, "disagree": 0}, "mean_difference": -0.12, "mean_absolute_difference_as_percent_of_the_mean_size": 8.8, "mean_absolute_difference_in_changes_between_members_as_percent_of_their_mean_size": 12.5}, "RPBE against r²SCAN+rVV10": {"on_each_member's_sign": {"agree": 2, "disagree": 0}, "on_each_pair's_order": {"agree": 1, "disagree": 0}, "mean_difference": 0.185, "mean_absolute_difference_as_percent_of_the_mean_size": 18.6, "mean_absolute_difference_in_changes_between_members_as_percent_of_their_mean_size": 106.2}}}, {"quantity": "the largest rise on the whole way from the reactants to the products, any desorption included, in eV", "methods_and_checks": [{"for": ["Si(100)-(2×1), with one H on each dimer atom"], "about": "Plane-wave PAW DFT on slabs in VASP 6.6.1, with no zero-point terms. A learned potential proposed the structures, r²SCAN+rVV10 converged them, and any other method is a single point on those. This sort of step hasn't been checked against measurements. Where 17 of our saddles' energies from the gas were set against experiments, mostly for small molecules on silicon and metals, r²SCAN+rVV10 was off by 0.38 eV on average (70% of their mean size), and too low in 16. On the same structures the error was 0.30 eV (55%) in rev-vdW-DF2, 0.28 eV (51%) in RPBE. These checks, and any counts of repeated searches, are from calculations in our DFT code, another code. On our DFT code's structures for 81 cases, VASP's barriers and energies differed from that code's by a mean 0.016 eV in r²SCAN+rVV10 (1.4% of their mean size), by 0.009 eV or less in HSE06-D3(BJ) and RPBE (under 1%), and by 0.031 eV in rev-vdW-DF2 (3%). In the 38 quickest of 64 cases that were repeated whole, r²SCAN+rVV10's values differed by a median 0.013 eV (1%). But three of those searches ended with another path or site, and had values up to fourfold, or 1.5 eV, apart. RPBE has no dispersion term, so can put a state that dispersion binds, as it does a large adsorbed molecule, far too high. The methods' agreement is therefore also counted without it. A value “on a cluster” is a hybrid's on the slab, corrected to the named method on a cluster that is cut from it, and so isn't independent of that hybrid's."}, {"for": ["amorphous InGaZnO₄ with 6.9 OH per nm²"], "about": "Plane-wave PAW DFT on slabs in VASP 6.6.1, with no zero-point terms. A learned potential proposed the structures, r²SCAN+rVV10 converged them, and any other method is a single point on those. This sort of step missed our check against measurements. Against 4 measured apparent activation energies, of silanes with silica's OH and of water with Al–CH₃, with zero-point terms added, r²SCAN+rVV10 was off by 0.27 eV on average (31% of their mean size), and too low in 2. On the same structures the error was 0.26 eV (30%) in HSE06-D3(BJ), 0.28 eV (33%) in rev-vdW-DF2, 0.48 eV (56%) in RPBE. Of 5 differences over 0.3 eV between those cases, r²SCAN+rVV10 had the right sign in 3, and was off by 0.45 eV (55%) on average. One reference was measured in supercritical CO₂, and one is our slope through two measured rates. No barrier of a metal precursor, or on a nitride, was checked. As a rough test of energies, one molecule's ligand exchanges in r²SCAN+rVV10 released this share of a whole cycle's measured heat, which includes the film's condensation: 72% for Al₂O₃. These checks, and any counts of repeated searches, are from calculations in our DFT code, another code. On our DFT code's structures for 81 cases, VASP's barriers and energies differed from that code's by a mean 0.016 eV in r²SCAN+rVV10 (1.4% of their mean size), by 0.009 eV or less in HSE06-D3(BJ) and RPBE (under 1%), and by 0.031 eV in rev-vdW-DF2 (3%). In the 38 quickest of 64 cases that were repeated whole, r²SCAN+rVV10's values differed by a median 0.013 eV (1%). But three of those searches ended with another path or site, and had values up to fourfold, or 1.5 eV, apart. RPBE has no dispersion term, so can put a state that dispersion binds, as it does a large adsorbed molecule, far too high. The methods' agreement is therefore also counted without it."}], "members": [{"member": "Si(100)-(2×1), with one H on each dimer atom", "r²SCAN+rVV10": 1.61, "HSE06-D3(BJ)": 1.48, "rev-vdW-DF2": 1.46, "RPBE": 2.36, "ωB97M-V on a cluster": 1.69}, {"member": "amorphous InGaZnO₄ with 6.9 OH per nm²", "note": "It lies at whichever site of one amorphous patch its own search chose, so a difference from another member can be that of their sites.", "r²SCAN+rVV10": 1.27, "HSE06-D3(BJ)": 1.24, "rev-vdW-DF2": 1.04, "RPBE": 1.36}], "agreement": {"margin": 0.03, "all methods but RPBE and ωB97M-V on a cluster": {"on_each_member's_sign": {"agree": 2, "disagree": 0}, "on_each_pair's_order": {"agree": 1, "disagree": 0}}, "all methods": {"on_each_member's_sign": {"agree": 2, "disagree": 0}, "on_each_pair's_order": {"agree": 1, "disagree": 0}}, "HSE06-D3(BJ) against r²SCAN+rVV10": {"on_each_member's_sign": {"agree": 2, "disagree": 0}, "on_each_pair's_order": {"agree": 1, "disagree": 0}, "mean_difference": -0.08, "mean_absolute_difference_as_percent_of_the_mean_size": 5.6, "mean_absolute_difference_in_changes_between_members_as_percent_of_their_mean_size": 29.4}, "rev-vdW-DF2 against r²SCAN+rVV10": {"on_each_member's_sign": {"agree": 2, "disagree": 0}, "on_each_pair's_order": {"agree": 1, "disagree": 0}, "mean_difference": -0.19, "mean_absolute_difference_as_percent_of_the_mean_size": 13.2, "mean_absolute_difference_in_changes_between_members_as_percent_of_their_mean_size": 23.5}, "RPBE against r²SCAN+rVV10": {"on_each_member's_sign": {"agree": 2, "disagree": 0}, "on_each_pair's_order": {"agree": 1, "disagree": 0}, "mean_difference": 0.42, "mean_absolute_difference_as_percent_of_the_mean_size": 29.2, "mean_absolute_difference_in_changes_between_members_as_percent_of_their_mean_size": 194.1}}}, {"quantity": "the saddle's energy from the gas, in eV", "methods_and_checks": [{"for": ["Si(100)-(2×1), with one H on each dimer atom"], "about": "Plane-wave PAW DFT on slabs in VASP 6.6.1, with no zero-point terms. A learned potential proposed the structures, r²SCAN+rVV10 converged them, and any other method is a single point on those. This sort of step hasn't been checked against measurements. Where 17 of our saddles' energies from the gas were set against experiments, mostly for small molecules on silicon and metals, r²SCAN+rVV10 was off by 0.38 eV on average (70% of their mean size), and too low in 16. On the same structures the error was 0.30 eV (55%) in rev-vdW-DF2, 0.28 eV (51%) in RPBE. These checks, and any counts of repeated searches, are from calculations in our DFT code, another code. On our DFT code's structures for 81 cases, VASP's barriers and energies differed from that code's by a mean 0.016 eV in r²SCAN+rVV10 (1.4% of their mean size), by 0.009 eV or less in HSE06-D3(BJ) and RPBE (under 1%), and by 0.031 eV in rev-vdW-DF2 (3%). In the 38 quickest of 64 cases that were repeated whole, r²SCAN+rVV10's values differed by a median 0.013 eV (1%). But three of those searches ended with another path or site, and had values up to fourfold, or 1.5 eV, apart. RPBE has no dispersion term, so can put a state that dispersion binds, as it does a large adsorbed molecule, far too high. The methods' agreement is therefore also counted without it. A value “on a cluster” is a hybrid's on the slab, corrected to the named method on a cluster that is cut from it, and so isn't independent of that hybrid's."}, {"for": ["amorphous InGaZnO₄ with 6.9 OH per nm²"], "about": "Plane-wave PAW DFT on slabs in VASP 6.6.1, with no zero-point terms. A learned potential proposed the structures, r²SCAN+rVV10 converged them, and any other method is a single point on those. This sort of step missed our check against measurements. Against 4 measured apparent activation energies, of silanes with silica's OH and of water with Al–CH₃, with zero-point terms added, r²SCAN+rVV10 was off by 0.27 eV on average (31% of their mean size), and too low in 2. On the same structures the error was 0.26 eV (30%) in HSE06-D3(BJ), 0.28 eV (33%) in rev-vdW-DF2, 0.48 eV (56%) in RPBE. Of 5 differences over 0.3 eV between those cases, r²SCAN+rVV10 had the right sign in 3, and was off by 0.45 eV (55%) on average. One reference was measured in supercritical CO₂, and one is our slope through two measured rates. No barrier of a metal precursor, or on a nitride, was checked. As a rough test of energies, one molecule's ligand exchanges in r²SCAN+rVV10 released this share of a whole cycle's measured heat, which includes the film's condensation: 72% for Al₂O₃. These checks, and any counts of repeated searches, are from calculations in our DFT code, another code. On our DFT code's structures for 81 cases, VASP's barriers and energies differed from that code's by a mean 0.016 eV in r²SCAN+rVV10 (1.4% of their mean size), by 0.009 eV or less in HSE06-D3(BJ) and RPBE (under 1%), and by 0.031 eV in rev-vdW-DF2 (3%). In the 38 quickest of 64 cases that were repeated whole, r²SCAN+rVV10's values differed by a median 0.013 eV (1%). But three of those searches ended with another path or site, and had values up to fourfold, or 1.5 eV, apart. RPBE has no dispersion term, so can put a state that dispersion binds, as it does a large adsorbed molecule, far too high. The methods' agreement is therefore also counted without it."}], "members": [{"member": "Si(100)-(2×1), with one H on each dimer atom", "r²SCAN+rVV10": 1.12, "HSE06-D3(BJ)": 0.84, "rev-vdW-DF2": 0.94, "RPBE": 2.36, "ωB97M-V on a cluster": 1.11}, {"member": "amorphous InGaZnO₄ with 6.9 OH per nm²", "note": "It lies at whichever site of one amorphous patch its own search chose, so a difference from another member can be that of their sites.", "r²SCAN+rVV10": -0.23, "HSE06-D3(BJ)": -0.24, "rev-vdW-DF2": -0.17, "RPBE": 1.36}], "agreement": {"margin": 0.03, "all methods but RPBE and ωB97M-V on a cluster": {"on_each_member's_sign": {"agree": 2, "disagree": 0}, "on_each_pair's_order": {"agree": 1, "disagree": 0}}, "all methods": {"on_each_member's_sign": {"agree": 1, "disagree": 1}, "on_each_pair's_order": {"agree": 1, "disagree": 0}}, "HSE06-D3(BJ) against r²SCAN+rVV10": {"on_each_member's_sign": {"agree": 2, "disagree": 0}, "on_each_pair's_order": {"agree": 1, "disagree": 0}, "mean_difference": -0.145, "mean_absolute_difference_as_percent_of_the_mean_size": 21.5, "mean_absolute_difference_in_changes_between_members_as_percent_of_their_mean_size": 20.0}, "rev-vdW-DF2 against r²SCAN+rVV10": {"on_each_member's_sign": {"agree": 2, "disagree": 0}, "on_each_pair's_order": {"agree": 1, "disagree": 0}, "mean_difference": -0.06, "mean_absolute_difference_as_percent_of_the_mean_size": 17.8, "mean_absolute_difference_in_changes_between_members_as_percent_of_their_mean_size": 17.8}, "RPBE against r²SCAN+rVV10": {"on_each_member's_sign": {"agree": 1, "disagree": 1}, "on_each_pair's_order": {"agree": 1, "disagree": 0}, "mean_difference": 1.42, "mean_absolute_difference_as_percent_of_the_mean_size": 209.6, "mean_absolute_difference_in_changes_between_members_as_percent_of_their_mean_size": 25.9}}}, {"quantity": "the adsorption energy, in eV", "methods_and_checks": [{"for": ["Si(100)-(2×1), with one H on each dimer atom"], "about": "Plane-wave PAW DFT on slabs in VASP 6.6.1, with no zero-point terms. A learned potential proposed the structures, r²SCAN+rVV10 converged them, and any other method is a single point on those. This sort of step hasn't been checked against measurements. Where 17 of our saddles' energies from the gas were set against experiments, mostly for small molecules on silicon and metals, r²SCAN+rVV10 was off by 0.38 eV on average (70% of their mean size), and too low in 16. On the same structures the error was 0.30 eV (55%) in rev-vdW-DF2, 0.28 eV (51%) in RPBE. These checks, and any counts of repeated searches, are from calculations in our DFT code, another code. On our DFT code's structures for 81 cases, VASP's barriers and energies differed from that code's by a mean 0.016 eV in r²SCAN+rVV10 (1.4% of their mean size), by 0.009 eV or less in HSE06-D3(BJ) and RPBE (under 1%), and by 0.031 eV in rev-vdW-DF2 (3%). In the 38 quickest of 64 cases that were repeated whole, r²SCAN+rVV10's values differed by a median 0.013 eV (1%). But three of those searches ended with another path or site, and had values up to fourfold, or 1.5 eV, apart. RPBE has no dispersion term, so can put a state that dispersion binds, as it does a large adsorbed molecule, far too high. The methods' agreement is therefore also counted without it. A value “on a cluster” is a hybrid's on the slab, corrected to the named method on a cluster that is cut from it, and so isn't independent of that hybrid's."}, {"for": ["amorphous InGaZnO₄ with 6.9 OH per nm²"], "about": "Plane-wave PAW DFT on slabs in VASP 6.6.1, with no zero-point terms. A learned potential proposed the structures, r²SCAN+rVV10 converged them, and any other method is a single point on those. This sort of step missed our check against measurements. Against 4 measured apparent activation energies, of silanes with silica's OH and of water with Al–CH₃, with zero-point terms added, r²SCAN+rVV10 was off by 0.27 eV on average (31% of their mean size), and too low in 2. On the same structures the error was 0.26 eV (30%) in HSE06-D3(BJ), 0.28 eV (33%) in rev-vdW-DF2, 0.48 eV (56%) in RPBE. Of 5 differences over 0.3 eV between those cases, r²SCAN+rVV10 had the right sign in 3, and was off by 0.45 eV (55%) on average. One reference was measured in supercritical CO₂, and one is our slope through two measured rates. No barrier of a metal precursor, or on a nitride, was checked. As a rough test of energies, one molecule's ligand exchanges in r²SCAN+rVV10 released this share of a whole cycle's measured heat, which includes the film's condensation: 72% for Al₂O₃. These checks, and any counts of repeated searches, are from calculations in our DFT code, another code. On our DFT code's structures for 81 cases, VASP's barriers and energies differed from that code's by a mean 0.016 eV in r²SCAN+rVV10 (1.4% of their mean size), by 0.009 eV or less in HSE06-D3(BJ) and RPBE (under 1%), and by 0.031 eV in rev-vdW-DF2 (3%). In the 38 quickest of 64 cases that were repeated whole, r²SCAN+rVV10's values differed by a median 0.013 eV (1%). But three of those searches ended with another path or site, and had values up to fourfold, or 1.5 eV, apart. RPBE has no dispersion term, so can put a state that dispersion binds, as it does a large adsorbed molecule, far too high. The methods' agreement is therefore also counted without it."}], "members": [{"member": "Si(100)-(2×1), with one H on each dimer atom", "r²SCAN+rVV10": -0.49, "HSE06-D3(BJ)": -0.63, "rev-vdW-DF2": -0.52, "RPBE": 0.31, "ωB97M-V on a cluster": -0.59}, {"member": "amorphous InGaZnO₄ with 6.9 OH per nm²", "note": "It lies at whichever site of one amorphous patch its own search chose, so a difference from another member can be that of their sites.", "r²SCAN+rVV10": -1.37, "HSE06-D3(BJ)": -1.48, "rev-vdW-DF2": -1.21, "RPBE": 0.3}], "agreement": {"margin": 0.03, "all methods but RPBE and ωB97M-V on a cluster": {"on_each_member's_sign": {"agree": 2, "disagree": 0}, "on_each_pair's_order": {"agree": 1, "disagree": 0}}, "all methods": {"on_each_member's_sign": {"agree": 0, "disagree": 2}, "on_each_pair's_order": {"agree": 0, "disagree": 0, "too_close_to_tell": 1}}, "HSE06-D3(BJ) against r²SCAN+rVV10": {"on_each_member's_sign": {"agree": 2, "disagree": 0}, "on_each_pair's_order": {"agree": 1, "disagree": 0}, "mean_difference": -0.125, "mean_absolute_difference_as_percent_of_the_mean_size": 13.4, "mean_absolute_difference_in_changes_between_members_as_percent_of_their_mean_size": 3.4}, "rev-vdW-DF2 against r²SCAN+rVV10": {"on_each_member's_sign": {"agree": 2, "disagree": 0}, "on_each_pair's_order": {"agree": 1, "disagree": 0}, "mean_difference": 0.065, "mean_absolute_difference_as_percent_of_the_mean_size": 10.2, "mean_absolute_difference_in_changes_between_members_as_percent_of_their_mean_size": 21.6}, "RPBE against r²SCAN+rVV10": {"on_each_member's_sign": {"agree": 0, "disagree": 2}, "on_each_pair's_order": {"agree": 0, "disagree": 0, "too_close_to_tell": 1}, "mean_difference": 1.24, "mean_absolute_difference_as_percent_of_the_mean_size": 132.8, "mean_absolute_difference_in_changes_between_members_as_percent_of_their_mean_size": 98.9}}}, {"quantity": "the reaction energy, in eV", "methods_and_checks": [{"for": ["Si(100)-(2×1), with one H on each dimer atom"], "about": "Plane-wave PAW DFT on slabs in VASP 6.6.1, with no zero-point terms. A learned potential proposed the structures, r²SCAN+rVV10 converged them, and any other method is a single point on those. This sort of step hasn't been checked against measurements. Where 17 of our saddles' energies from the gas were set against experiments, mostly for small molecules on silicon and metals, r²SCAN+rVV10 was off by 0.38 eV on average (70% of their mean size), and too low in 16. On the same structures the error was 0.30 eV (55%) in rev-vdW-DF2, 0.28 eV (51%) in RPBE. These checks, and any counts of repeated searches, are from calculations in our DFT code, another code. On our DFT code's structures for 81 cases, VASP's barriers and energies differed from that code's by a mean 0.016 eV in r²SCAN+rVV10 (1.4% of their mean size), by 0.009 eV or less in HSE06-D3(BJ) and RPBE (under 1%), and by 0.031 eV in rev-vdW-DF2 (3%). In the 38 quickest of 64 cases that were repeated whole, r²SCAN+rVV10's values differed by a median 0.013 eV (1%). But three of those searches ended with another path or site, and had values up to fourfold, or 1.5 eV, apart. RPBE has no dispersion term, so can put a state that dispersion binds, as it does a large adsorbed molecule, far too high. The methods' agreement is therefore also counted without it. A value “on a cluster” is a hybrid's on the slab, corrected to the named method on a cluster that is cut from it, and so isn't independent of that hybrid's."}, {"for": ["amorphous InGaZnO₄ with 6.9 OH per nm²"], "about": "Plane-wave PAW DFT on slabs in VASP 6.6.1, with no zero-point terms. A learned potential proposed the structures, r²SCAN+rVV10 converged them, and any other method is a single point on those. This sort of step missed our check against measurements. Against 4 measured apparent activation energies, of silanes with silica's OH and of water with Al–CH₃, with zero-point terms added, r²SCAN+rVV10 was off by 0.27 eV on average (31% of their mean size), and too low in 2. On the same structures the error was 0.26 eV (30%) in HSE06-D3(BJ), 0.28 eV (33%) in rev-vdW-DF2, 0.48 eV (56%) in RPBE. Of 5 differences over 0.3 eV between those cases, r²SCAN+rVV10 had the right sign in 3, and was off by 0.45 eV (55%) on average. One reference was measured in supercritical CO₂, and one is our slope through two measured rates. No barrier of a metal precursor, or on a nitride, was checked. As a rough test of energies, one molecule's ligand exchanges in r²SCAN+rVV10 released this share of a whole cycle's measured heat, which includes the film's condensation: 72% for Al₂O₃. These checks, and any counts of repeated searches, are from calculations in our DFT code, another code. On our DFT code's structures for 81 cases, VASP's barriers and energies differed from that code's by a mean 0.016 eV in r²SCAN+rVV10 (1.4% of their mean size), by 0.009 eV or less in HSE06-D3(BJ) and RPBE (under 1%), and by 0.031 eV in rev-vdW-DF2 (3%). In the 38 quickest of 64 cases that were repeated whole, r²SCAN+rVV10's values differed by a median 0.013 eV (1%). But three of those searches ended with another path or site, and had values up to fourfold, or 1.5 eV, apart. RPBE has no dispersion term, so can put a state that dispersion binds, as it does a large adsorbed molecule, far too high. The methods' agreement is therefore also counted without it."}], "members": [{"member": "Si(100)-(2×1), with one H on each dimer atom", "r²SCAN+rVV10": 0.29, "HSE06-D3(BJ)": 0.06, "rev-vdW-DF2": 0.18, "RPBE": 0.51, "ωB97M-V on a cluster": 0.28}, {"member": "amorphous InGaZnO₄ with 6.9 OH per nm²", "note": "In RPBE another of its products lies lower. It lies at whichever site of one amorphous patch its own search chose, so a difference from another member can be that of their sites.", "r²SCAN+rVV10": -0.89, "HSE06-D3(BJ)": -0.91, "rev-vdW-DF2": -0.77, "RPBE": -0.26}], "agreement": {"margin": 0.03, "all methods but RPBE and ωB97M-V on a cluster": {"on_each_member's_sign": {"agree": 2, "disagree": 0}, "on_each_pair's_order": {"agree": 1, "disagree": 0}}, "all methods": {"on_each_member's_sign": {"agree": 2, "disagree": 0}, "on_each_pair's_order": {"agree": 1, "disagree": 0}}, "HSE06-D3(BJ) against r²SCAN+rVV10": {"on_each_member's_sign": {"agree": 2, "disagree": 0}, "on_each_pair's_order": {"agree": 1, "disagree": 0}, "mean_difference": -0.125, "mean_absolute_difference_as_percent_of_the_mean_size": 21.2, "mean_absolute_difference_in_changes_between_members_as_percent_of_their_mean_size": 17.8}, "rev-vdW-DF2 against r²SCAN+rVV10": {"on_each_member's_sign": {"agree": 2, "disagree": 0}, "on_each_pair's_order": {"agree": 1, "disagree": 0}, "mean_difference": 0.005, "mean_absolute_difference_as_percent_of_the_mean_size": 19.5, "mean_absolute_difference_in_changes_between_members_as_percent_of_their_mean_size": 19.5}, "RPBE against r²SCAN+rVV10": {"on_each_member's_sign": {"agree": 2, "disagree": 0}, "on_each_pair's_order": {"agree": 1, "disagree": 0}, "mean_difference": 0.425, "mean_absolute_difference_as_percent_of_the_mean_size": 72.0, "mean_absolute_difference_in_changes_between_members_as_percent_of_their_mean_size": 34.7}}}]}